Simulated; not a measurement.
{"material": "amorphous B₀.₇Hf₀.₃O₁.₆₅ on 4H-SiC", "family": "amorphous insulators on GaN and silicon carbide", "design": {"channel": "4H-SiC", "host": "B", "guest": "Hf", "share": 0.3, "nitrogen": 0}, "what": "one cell of amorphous B₀.₇Hf₀.₃O₁.₆₅", "formula": "Hf13B30O71", "method": "Quenched from the melt with the learned potential PET-MAD, which also gave the vibrations, and relaxed with its cell in r²SCAN (our DFT code). The gap with vibrations is from one snapshot, so its difference from the gap at rest is noisy. A gap is at Γ. It passes over one filled level for every 20 anions, and up to as many empty ones that are spread over fewer than ten atoms. The optical permittivity is from r²SCAN in VASP.", "check_against_measurements": {"summary": "Barriers for holes were compared with 18 photoemission values from three groups, mostly of simple oxides on GaN. A change of insulator within one group's values was 0.63 eV off, against 1.03 eV for predicting no change, but among the metal oxides alone it was hardly better than predicting no change. Barriers for electrons failed the same check (1.6 eV off, no better than no change), and oxynitrides, the interface's own dipole and the other properties are unchecked.", "properties": {"barrier for holes": {"bar": "missed, with an error in a change of 0.63 eV, where 0.5 was allowed and predicting no change gives 1.03", "least_change_taken_as_resolved": "0.65 eV"}}, "failed": {"barrier for electrons": "an error in a change of 1.63 eV, against a bar of 0.50 and 1.60 for predicting no change"}}, "known_limit": "Against 12 measured cases on GaN and SiC, ten of this method's conduction edges were within about 0.8 eV, as often high as low. MgO's was about 3 eV too low, and that of an oxide of Al and Ti 1.5 eV too high. So a change in the barrier for electrons between insulators was no better than predicting none.", "caveats": ["By our own rule, a cell is partly crystallised if its cations' strongest Bragg peak is over half a perfect crystal's. Glassy ones have 0.15 to 0.4 of it, and some lie between.", "The hybrid's gaps of these glasses can miss those of real films by about 2 eV either way. Silica's is 9.9 eV against a measured 8.9 (Afanas'ev and Stesmans, 2000), and MgO's barriers on GaN are 2.3 eV for holes and 0.1 for electrons, against a measured 1.2 and 2.8 (Supardan and colleagues, 2019)."], "quench_ps": 15.0, "partly_crystallised": false, "density_g_cm3": 3.896, "optical_permittivity_zz": 2.559, "gap_ev": {"r2scan": 5.16, "hse06": 6.349, "dielectric_dependent_pbe0": 8.58, "dielectric_dependent_pbe0_with_vibrations": 8.478}, "cations": {"B": {"anions_around": 3.0, "median_bond_angstrom": 1.366}, "Hf": {"anions_around": 6.231, "median_bond_angstrom": 2.104}}, "largest_force_left_ev_angstrom": 0.053, "structure_from_learned_potential": {"lattice_angstrom": [[11.711, 0.0, 0.0], [0.0, 11.711, 0.0], [0.0, 0.0, 11.711]], "sites_fractional": [["O", 0.4636, 0.9887, 0.6571], ["B", 0.784, 0.7237, 0.7314], ["O", 0.8437, 0.1737, 0.0944], ["O", 0.5021, 0.1957, 0.9652], ["B", 0.1084, 0.4793, 0.1386], ["O", 0.3943, 0.0899, 0.2283], ["Hf", 0.9731, 0.0572, 0.7638], ["Hf", 0.6856, 0.941, 0.1517], ["B", 0.1155, 0.7817, 0.2228], ["O", 0.1078, 0.561, 0.0569], ["O", 0.7149, 0.5706, 0.0416], ["B", 0.9581, 0.5191, 0.3025], ["O", 0.5984, 0.7132, 0.9783], ["Hf", 0.4674, 0.9587, 0.3418], ["O", 0.6491, 0.2798, 0.2935], ["Hf", 0.9517, 0.1145, 0.2226], ["B", 0.6353, 0.5237, 0.4131], ["B", 0.1202, 0.0658, 0.0065], ["O", 0.6538, 0.9255, 0.5473], ["Hf", 0.7769, 0.7234, 0.3272], ["O", 0.7953, 0.793, 0.8327], ["O", 0.6507, 0.135, 0.1493], ["O", 0.0691, 0.6227, 0.7568], ["O", 0.5087, 0.5649, 0.079], ["O", 0.4576, 0.8451, 0.4769], ["Hf", 0.3957, 0.0817, 0.0456], ["O", 0.3507, 0.8556, 0.2781], ["O", 0.9225, 0.2773, 0.4944], ["Hf", 0.5564, 0.8297, 0.6439], ["O", 0.5594, 0.3841, 0.9149], ["O", 0.2213, 0.7438, 0.8094], ["B", 0.0536, 0.9329, 0.3765], ["O", 0.3541, 0.6871, 0.3941], ["O", 0.6856, 0.722, 0.6755], ["O", 0.3551, 0.1463, 0.641], ["O", 0.8085, 0.0101, 0.2482], ["O", 0.9902, 0.9313, 0.6555], ["B", 0.757, 0.1083, 0.774], ["Hf", 0.7893, 0.7199, 0.0015], ["O", 0.9037, 0.6208, 0.2917], ["O", 0.3554, 0.4437, 0.0914], ["B", 0.0314, 0.8548, 0.5777], ["B", 0.6187, 0.3421, 0.5234], ["O", 0.0858, 0.8836, 0.478], ["B", 0.4012, 0.0529, 0.5843], ["B", 0.7359, 0.1959, 0.0792], ["Hf", 0.4804, 0.131, 0.7774], ["O", 0.4404, 0.2983, 0.7727], ["O", 0.7219, 0.9031, 0.9814], ["O", 0.8477, 0.1729, 0.7453], ["O", 0.0735, 0.8765, 0.2741], ["B", 0.2818, 0.3579, 0.1157], ["O", 0.6334, 0.4804, 0.3023], ["O", 0.4951, 0.4923, 0.7618], ["B", 0.6323, 0.1686, 0.2629], ["B", 0.7298, 0.9024, 0.8535], ["O", 0.0681, 0.0822, 0.1088], ["O", 0.646, 0.1374, 0.7692], ["O", 0.0664, 0.7534, 0.1215], ["B", 0.3293, 0.7702, 0.846], ["B", 0.3578, 0.2018, 0.2386], ["O", 0.3405, 0.4175, 0.5328], ["B", 0.9903, 0.6758, 0.6911], ["B", 0.4241, 0.7346, 0.4731], ["O", 0.0581, 0.0543, 0.9068], ["O", 0.2025, 0.7167, 0.2674], ["O", 0.6242, 0.8746, 0.3033], ["O", 0.5322, 0.2677, 0.533], ["O", 0.4265, 0.7833, 0.7778], ["O", 0.7316, 0.3194, 0.5371], ["Hf", 0.7466, 0.9844, 0.4244], ["O", 0.0057, 0.0369, 0.3686], ["B", 0.1208, 0.1944, 0.5763], ["B", 0.184, 0.6477, 0.7543], ["O", 0.7964, 0.9989, 0.8119], ["O", 0.1828, 0.2282, 0.4958], ["O", 0.8764, 0.6575, 0.7092], ["O", 0.9244, 0.4454, 0.3865], ["O", 0.5919, 0.4592, 0.5021], ["B", 0.9386, 0.329, 0.3894], ["O", 0.6707, 0.6324, 0.4225], ["B", 0.5829, 0.2818, 0.9647], ["B", 0.6056, 0.3806, 0.252], ["O", 0.0277, 0.7406, 0.6011], ["B", 0.3019, 0.7559, 0.3113], ["O", 0.4665, 0.6761, 0.5656], ["B", 0.0416, 0.659, 0.0579], ["O", 0.3238, 0.2446, 0.1311], ["O", 0.2374, 0.0619, 0.0041], ["O", 0.7915, 0.1252, 0.5013], ["O", 0.9452, 0.6644, 0.9945], ["B", 0.4957, 0.3901, 0.8157], ["O", 0.1699, 0.3778, 0.1241], ["O", 0.6041, 0.0868, 0.3387], ["B", 0.6057, 0.6075, 0.0325], ["O", 0.0485, 0.487, 0.2365], ["O", 0.3623, 0.2674, 0.3295], ["O", 0.3948, 0.0581, 0.4681], ["O", 0.513, 0.9485, 0.0906], ["Hf", 0.5044, 0.854, 0.9343], ["O", 0.5321, 0.3764, 0.1617], ["O", 0.8401, 0.8413, 0.4195], ["B", 0.8133, 0.2375, 0.5157], ["O", 0.074, 0.1604, 0.6667], ["O", 0.9562, 0.266, 0.2941], ["B", 0.4686, 0.4618, 0.1102], ["O", 0.4296, 0.0113, 0.8891], ["O", 0.7681, 0.7832, 0.1601], ["O", 0.3488, 0.7923, 0.9584], ["Hf", 0.363, 0.2593, 0.4988], ["O", 0.6922, 0.2683, 0.0011], ["O", 0.618, 0.8959, 0.804], ["Hf", 0.4005, 0.5322, 0.6324], ["O", 0.2587, 0.5775, 0.7022]]}, "structure_after_r2scan": {"lattice_angstrom": [[11.502, 0.412, -0.131], [0.412, 11.821, 0.162], [-0.131, 0.162, 11.869]], "sites_fractional": [["O", 0.4927, 0.0222, 0.6598], ["B", 0.798, 0.725, 0.7305], ["O", 0.8396, 0.122, 0.0823], ["O", 0.5043, 0.2195, 0.9558], ["B", 0.0974, 0.478, 0.1614], ["O", 0.4146, 0.1018, 0.2301], ["Hf", 0.9906, 0.0364, 0.7658], ["Hf", 0.6805, 0.9277, 0.1459], ["B", 0.1104, 0.8136, 0.2248], ["O", 0.1175, 0.5835, 0.1224], ["O", 0.7047, 0.5712, 0.0314], ["B", 0.9169, 0.4873, 0.2933], ["O", 0.5865, 0.7286, 0.9778], ["Hf", 0.4845, 0.9639, 0.3745], ["O", 0.6408, 0.2739, 0.2846], ["Hf", 0.9501, 0.0722, 0.2152], ["B", 0.615, 0.5193, 0.4146], ["B", 0.1333, 0.0523, 0.0078], ["O", 0.6241, 0.9277, 0.5012], ["Hf", 0.7519, 0.7185, 0.3303], ["O", 0.8015, 0.7818, 0.8354], ["O", 0.6448, 0.1259, 0.1489], ["O", 0.0942, 0.6072, 0.7577], ["O", 0.4942, 0.5751, 0.0589], ["O", 0.432, 0.8535, 0.5049], ["Hf", 0.4083, 0.1008, 0.0443], ["O", 0.3616, 0.8831, 0.2951], ["O", 0.9049, 0.2368, 0.4727], ["Hf", 0.5617, 0.8497, 0.6404], ["O", 0.5804, 0.3976, 0.9172], ["O", 0.2308, 0.7488, 0.7654], ["B", 0.0328, 0.9272, 0.3935], ["O", 0.3462, 0.7092, 0.4014], ["O", 0.7075, 0.7467, 0.6592], ["O", 0.362, 0.1765, 0.6457], ["O", 0.805, 0.985, 0.2485], ["O", 0.0039, 0.9117, 0.6591], ["B", 0.7732, 0.102, 0.7854], ["Hf", 0.787, 0.7117, 0.0039], ["O", 0.8698, 0.5948, 0.2981], ["O", 0.3466, 0.4547, 0.0765], ["B", 0.0383, 0.8342, 0.5819], ["B", 0.6114, 0.3363, 0.5214], ["O", 0.084, 0.8629, 0.4781], ["B", 0.4147, 0.0834, 0.5913], ["B", 0.7342, 0.1728, 0.0794], ["Hf", 0.4932, 0.162, 0.7779], ["O", 0.4829, 0.3395, 0.7484], ["O", 0.7337, 0.8954, 0.98], ["O", 0.8657, 0.1617, 0.7614], ["O", 0.0616, 0.9089, 0.28], ["B", 0.2838, 0.3692, 0.1134], ["O", 0.6066, 0.4717, 0.3098], ["O", 0.551, 0.5208, 0.7595], ["B", 0.6307, 0.1631, 0.2604], ["B", 0.7394, 0.8962, 0.855], ["O", 0.0728, 0.0557, 0.1041], ["O", 0.6612, 0.1415, 0.7875], ["O", 0.0441, 0.7782, 0.1385], ["B", 0.3282, 0.7901, 0.8124], ["B", 0.3645, 0.2097, 0.2361], ["O", 0.3363, 0.4306, 0.5313], ["B", 0.0052, 0.66, 0.6953], ["B", 0.4092, 0.7425, 0.491], ["O", 0.0812, 0.0305, 0.905], ["O", 0.212, 0.7602, 0.257], ["O", 0.6148, 0.8624, 0.2883], ["O", 0.5252, 0.2674, 0.5139], ["O", 0.4285, 0.815, 0.7545], ["O", 0.7255, 0.3061, 0.5415], ["Hf", 0.7686, 0.9824, 0.423], ["O", 0.954, 0.0168, 0.4003], ["B", 0.1215, 0.1892, 0.5807], ["B", 0.2082, 0.6368, 0.7506], ["O", 0.8109, 0.9859, 0.8115], ["O", 0.1697, 0.2399, 0.5022], ["O", 0.891, 0.6483, 0.7188], ["O", 0.8752, 0.4029, 0.3594], ["O", 0.5834, 0.4575, 0.51], ["B", 0.9088, 0.289, 0.3674], ["O", 0.6452, 0.6266, 0.4179], ["B", 0.5919, 0.2933, 0.9669], ["B", 0.5941, 0.3793, 0.2482], ["O", 0.0336, 0.7217, 0.6013], ["B", 0.3078, 0.7883, 0.3179], ["O", 0.4574, 0.6709, 0.5732], ["B", 0.0386, 0.6721, 0.0933], ["O", 0.3367, 0.2572, 0.1259], ["O", 0.2491, 0.0728, 0.0144], ["O", 0.7764, 0.1038, 0.5378], ["O", 0.9501, 0.6587, 0.0197], ["B", 0.5399, 0.4192, 0.8091], ["O", 0.1714, 0.3839, 0.1387], ["O", 0.6199, 0.0838, 0.3425], ["B", 0.5936, 0.618, 0.0219], ["O", 0.0088, 0.4537, 0.2278], ["O", 0.3477, 0.2763, 0.3229], ["O", 0.3954, 0.0789, 0.4785], ["O", 0.5136, 0.9546, 0.0719], ["Hf", 0.4943, 0.8734, 0.9176], ["O", 0.5313, 0.3883, 0.1494], ["O", 0.8291, 0.8195, 0.4259], ["B", 0.801, 0.213, 0.5217], ["O", 0.086, 0.1362, 0.6651], ["O", 0.9368, 0.2245, 0.2771], ["B", 0.4612, 0.4734, 0.0947], ["O", 0.4328, 0.0426, 0.8813], ["O", 0.7631, 0.7685, 0.1596], ["O", 0.3367, 0.8151, 0.9234], ["Hf", 0.3495, 0.2769, 0.4901], ["O", 0.6988, 0.2633, 0.0139], ["O", 0.6252, 0.9008, 0.8028], ["Hf", 0.4284, 0.5181, 0.6365], ["O", 0.2962, 0.5595, 0.7311]]}, "run_times": ["r²SCAN and HSE06 on the channel's crystal in our DFT code (8 atoms): 8 s on 16 vCPUs (Intel Xeon).", "melt, quench and vibrations of the glass with PET-MAD, 6 runs (114 atoms): 2,106 to 2,471 s each on 4 vCPUs (AMD EPYC).", "r²SCAN relaxation of the glass in our DFT code, 6 runs (114 atoms): 298 to 547 s each on 16 vCPUs (AMD EPYC).", "levels of the glass in our DFT code, once with HSE06 and twice with dielectric-dependent PBE0, 6 runs (114 atoms): 301 to 802 s each on 16 vCPUs (AMD EPYC, Intel Xeon).", "melt and quench of the insulator on the channel with PET-MAD, 10 runs (286 atoms): 1,224 to 2,469 s each on 16 vCPUs (AMD EPYC).", "r²SCAN relaxation of the stack in our DFT code, 10 runs (382 atoms): 281 to 512 s each on 16 vCPUs (Intel Xeon)."]}